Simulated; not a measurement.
{"formula": "CuMgPu2O8", "space_group": "Cmmm", "property": "phonon spectrum", "method": {"name": "harmonic phonons by finite displacements in r²SCAN", "program": "Our DFT code for the forces and phonopy 4.13 for the dynamical matrices, with our own scripts for the force constants, their interpolation and the sums", "known_error": "In our tests of r²SCAN, 11 of 136 crystals with a measured structure had an imaginary mode, and in 7 crystals whose lowest mode was at 20i to 73i cm⁻¹, VASP's lay within 9 cm⁻¹ of it. Those tests had phonopy's usual interpolation, and not this one, which hasn't been tested against measurement. It's least sure for the softest sound waves, which it can make too stiff or too soft, above all in layers, chains or molecules."}, "notes": ["The force constants are from frozen waves at 8 distinct wavevectors, on a superlattice that is at least 9 Å across. The softest waves were calculated again with more k-points.", "Its magnetic state has less symmetry than its space group, as has any distortion that comes with it, which can split modes, and where it makes two kinds of one named point, the softer is listed.", "The zone's boundary is listed only where a wave doubles the cell.", "The forces are those of its calculated ferrimagnetic order at 0 K.", "A negative frequency is an imaginary one.", "Wavevectors q are in the reciprocal axes of the conventional cell.", "The vibrations are calculated without spin–orbit coupling, which can shift them with such heavy atoms.", "We haven't tested the vibrations of any compound of Np, Pu, Am or Cm against measurement.", "The remaining notes are on the crystal's structure and ground state.", "A partly filled 5f shell has several states in r²SCAN, and a calculation can end in one that is up to 0.1 eV per atom above the lowest, with another gap and another ranking of the magnetic orders.", "r²SCAN puts the filled 5f levels of plutonium too high and the empty ones too low, so the real gap may be much wider than r²SCAN's, as it was by 1.5 to 2 eV in our tests of three dioxides.", "r²SCAN can choose the wrong magnetic order, or give one to a crystal that really has none."], "caution": "Some of these results are doubtful; see the notes after them.", "values": {"has_imaginary_modes": true, "most_imaginary_frequency_cm-1": -28, "most_imaginary_at": "q = (0, 0, 1/2)", "highest_frequency_cm-1": 741, "optical_frequencies_at_gamma_cm-1": [89, 102, 108, 127, 127, 190, 213, 214, 229, 241, 249, 255, 256, 270, 289, 297, 301, 325, 350, 353, 360, 369, 401, 435, 445, 500, 516, 570, 595, 596, 596, 620, 698], "frequencies_at_zone_boundary_cm-1": {"q = (0, 0, 1/2)": [-28, 63, 64, 69, 113, 115, 135, 166, 177, 180, 190, 222, 229, 240, 255, 266, 270, 300, 307, 330, 336, 347, 365, 369, 369, 371, 453, 478, 521, 521, 544, 580, 591, 611, 638, 687], "q = (1, 0, 1/2)": [9, 68, 71, 96, 106, 145, 148, 157, 172, 196, 201, 214, 227, 228, 236, 259, 261, 265, 307, 348, 348, 350, 351, 356, 381, 386, 396, 402, 525, 565, 594, 596, 614, 624, 643, 656], "q = (1/2, 1/2, 0)": [39, 76, 96, 109, 120, 120, 127, 152, 183, 193, 210, 222, 224, 246, 248, 279, 282, 287, 296, 317, 334, 343, 352, 358, 366, 395, 397, 417, 503, 510, 516, 548, 594, 676, 705, 741], "q = (1, 0, 0)": [51, 75, 80, 88, 91, 101, 133, 145, 193, 203, 215, 215, 221, 226, 242, 258, 262, 291, 294, 311, 316, 317, 357, 362, 384, 395, 412, 426, 519, 571, 586, 600, 631, 633, 642, 661], "q = (1/2, 1/2, 1/2)": [86, 86, 96, 104, 109, 130, 135, 149, 178, 199, 212, 213, 230, 238, 253, 268, 283, 295, 296, 304, 333, 350, 356, 362, 364, 370, 392, 413, 515, 517, 527, 545, 586, 656, 720, 730]}, "dispersion_cm-1": {"(ζ, 0, 0)": {"ζ = 0": [0, 0, 0, 89, 102, 108, 127, 127, 190, 213, 214, 229, 241, 249, 255, 256, 270, 289, 297, 301, 325, 350, 353, 360, 369, 401, 435, 445, 500, 516, 570, 595, 595, 596, 620, 698], "ζ = 1/4*": [-13, 27, 62, 89, 100, 107, 135, 138, 195, 213, 216, 230, 232, 242, 259, 268, 278, 285, 297, 303, 330, 339, 340, 372, 375, 400, 406, 435, 490, 513, 518, 588, 597, 627, 668, 718], "ζ = 1/2*": [37, 51, 80, 94, 112, 117, 132, 161, 186, 213, 215, 222, 229, 238, 261, 269, 275, 290, 299, 307, 312, 322, 343, 350, 379, 388, 402, 432, 499, 510, 521, 585, 599, 633, 704, 736], "ζ = 1": [51, 75, 80, 88, 91, 101, 133, 145, 193, 203, 215, 215, 221, 226, 242, 258, 262, 291, 294, 311, 316, 317, 357, 362, 384, 395, 412, 426, 519, 571, 586, 600, 631, 633, 642, 661]}, "(0, ζ, 0)": {"ζ = 0": [0, 0, 0, 89, 102, 108, 127, 127, 190, 213, 214, 229, 241, 249, 255, 256, 270, 289, 297, 301, 325, 350, 353, 360, 369, 401, 435, 445, 500, 516, 570, 595, 595, 596, 620, 698], "ζ = 1/2*": [53, 62, 79, 86, 107, 112, 127, 161, 184, 186, 210, 226, 232, 234, 247, 266, 269, 278, 300, 313, 339, 355, 365, 365, 370, 391, 413, 432, 507, 531, 574, 579, 620, 630, 636, 698], "ζ = 1": [51, 75, 80, 88, 91, 101, 133, 145, 193, 203, 215, 215, 221, 226, 242, 258, 262, 291, 294, 311, 316, 317, 357, 362, 384, 395, 412, 426, 519, 571, 586, 600, 631, 633, 642, 661]}, "(0, 0, ζ)": {"ζ = 0": [0, 0, 0, 89, 102, 108, 127, 127, 190, 213, 214, 229, 241, 249, 255, 256, 270, 289, 297, 301, 325, 350, 353, 360, 369, 401, 435, 445, 500, 516, 570, 595, 595, 596, 620, 698], "ζ = 1/4*": [-17, 32, 74, 74, 96, 111, 129, 144, 185, 192, 221, 228, 229, 240, 255, 261, 267, 294, 310, 318, 324, 348, 359, 361, 370, 391, 443, 462, 507, 519, 564, 574, 593, 616, 624, 693], "ζ = 1/2": [-28, 63, 64, 69, 113, 115, 135, 166, 177, 180, 190, 222, 229, 240, 255, 266, 270, 300, 307, 330, 336, 347, 365, 369, 369, 371, 453, 478, 521, 521, 544, 580, 591, 611, 638, 687]}}, "density_of_states": {"bin_width_cm-1": 40, "percent_of_modes": [1, 5, 9, 5, 6, 10, 10, 8, 10, 9, 4, 1, 4, 4, 5, 2, 3, 3, 1], "percent_imaginary": 0.1}, "mean_frequency_cm-1": null, "zero_point_energy_meV_per_atom": null, "vibrational_entropy_J_per_K_mol_atoms": null, "isochoric_heat_capacity_J_per_K_mol_atoms": null}, "structure": {"cell": {"a": 6.472, "b": 6.465, "c": 6.937}, "sites": [["Cu", "2a", 0, 0, 0], ["Mg", "2d", 0, 0, 0.5], ["Pu", "4l", 0, 0.5, 0.2505], ["O", "4i", 0, 0.295, 0], ["O", "4j", 0, 0.3041, 0.5], ["O", "8o", 0.2072, 0, 0.253]], "relaxed_in": "r²SCAN", "starting_structure": "a calculated one from the Alexandria database"}, "ground_state": {"method": "r²SCAN", "program": "our DFT code", "energy_above_hull_meV_per_atom": 49, "magnetic_order": "ferrimagnetic", "kind_of_order_is_decided_in_this_method": false}, "notes_on_the_results": {"notes": ["For the interpolation, each force constant is shared among its pair's periodic images, with weights that fall as the seventh power of their distance, and the shares are then adjusted to meet Born and Huang's conditions of rotational invariance and zero stress. That leaves the modes at the superlattice's own wavevectors as they were calculated.", "With so small a gap the electrons are smeared by 0.15 eV, as a metal's are, which can put some of them across it.", "The band gap in r²SCAN is too small for Born charges, so the LO–TO splitting is left out near Γ, and the top of each band of modes may be too low. So may the highest frequency, and any gap between the bands may be too wide or not be real.", "There are imaginary modes at 1 of the 8 wavevectors that were calculated. The lowest calculated mode is 28i cm⁻¹ at q = (0, 0, 1/2). It has 69% of its kinetic energy on Pu and 28% on O, and moves the atoms mostly along a. O moves furthest. So the crystal would distort at 0 K, unless zero-point motion prevents it. Heat can make such a structure stable, which harmonic phonons can't show.", "The sums over the modes don't count as values, since they need every mode to be real. With every imaginary mode taken as a real one of the same size, the sums over the zone give a mean frequency of 320 cm⁻¹, a zero-point energy of 59.6 meV per atom, and at 298 K an entropy of 21.8 and a heat capacity of 20.0 J/(K·mol of atoms). The lowest gap in the spectrum runs from 478 to 488 cm⁻¹.", "The dispersion's lines are in the reciprocal axes of the conventional cell, and run from Γ up to the wave that doubles the primitive cell. A point with * is interpolated, which is least sure for the lowest branches, and can make a real mode imaginary, or an imaginary one real. On a superlattice under 10 Å across, a low mode with * can be off by half or more, as one was in our test of HfVGe. The moments make some equivalent directions unlike. Each line is only one of those, and its indices don't say which. Without the LO–TO splitting, its longitudinal modes may be too low at ζ = 0, and any interpolated point is less sure.", "The remaining notes are on the crystal's structure and ground state.", "The ground state's moments on plutonium are the spins alone, without the orbital moments that spin–orbit coupling brings. The real moments on plutonium, and their order, may be quite different, or they may vanish.", "The magnetic order is undecided, since the lowest states are too close to rank with confidence.", "The gap depends on the order: in r²SCAN and on the same k-points, another state, with opposed spins and no net moment, has a gap that is 0.43 eV wider.", "A distortion to a lower symmetry strains the crystal by up to 0.7% and shifts atoms by up to 0.08 Å, which is averaged out in the structure that is given."]}, "run_times": {"this_property": ["Our DFT code, r²SCAN single point, 123 runs (spin-polarised): from 50 s (12 atoms, 480 k-points) to 30 min (24 atoms, 504 k-points) on 16 vCPUs (Intel Xeon), summing to 20 h.", "phonopy, phonon spectrum and thermal properties from given force constants (12 atoms): 2 s on 4 vCPUs (Intel Xeon).", "phonopy, phonon spectrum and thermal properties from given force constants (12 atoms): 3 s on 1 vCPU (Intel Xeon).", "phonopy, phonon density of states from given force constants (12 atoms): 1 s on 1 vCPU (Intel Xeon).", "phonopy, phonon dispersion from given force constants (12 atoms): 1 s on 1 vCPU (Intel Xeon).", "Together these used 319 vCPU-hours."]}}